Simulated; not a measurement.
{"formula": "Cs3Ag2MgBr9", "space_group": "P-3m1", "property": "relaxed structure and formation energy", "method": {"name": "r²SCAN+rVV10", "program": "dft"}, "notes": ["A learned potential took the relaxation's first steps, and DFT finished it. No distortion of lower symmetry was looked for, except any that an order of spins or orbitals brings, so the crystal may be unstable against one.", "The hull is built from a list of measured and predicted phases of these elements, in the same method. Most of those were relaxed by a learned potential and then loosely by DFT, which in a few left the potential's cell as it was.", "In our tests the cohesive energies of 22 transition metals missed by 0.4 eV per atom on average, and a compound carries its elements' errors in proportion.", "The states at the Fermi level are averaged over about 0.1 eV.", "A label such as Cs1 counts that element's sites, in the structure's order.", "The formation energy is relative to bcc Cs, fcc Ag, hcp Mg and solid Br₂.", "Our list of phases has no other structure of this formula, so none was compared."], "caution": "Some of these results are doubtful; see the notes after them.", "values": {"formation_energy_eV_per_atom": -1.332, "energy_above_hull_meV_per_atom": 39, "cohesive_energy_eV_per_atom": 2.92, "band_gap_eV": 0.0, "states_at_fermi_level_per_eV_per_atom": 0.21, "unenhanced_sommerfeld_coefficient_mJ_per_K2_per_mol_of_atoms": 0.5, "density_g_per_cm3": 4.85, "volume_Å3_per_atom": 31.01, "magnetic_order": "none", "dimensions_of_bonding": 3, "is_polar": false, "nearest_neighbours_Å": {"Mg–Br": 2.66, "Ag–Br": 2.67, "Cs–Br": 3.78}, "neighbours": {"Cs1": "12 Br at 3.80 Å [CsBr₁₂ cuboctahedron]", "Cs2": "12 Br (3 at 3.78, 6 at 3.80 and 3 at 3.83 Å) [CsBr₁₂ cuboctahedron]", "Ag": "6 Br (3 at 2.67 and 3 at 2.72 Å) [AgBr₆ octahedron]", "Mg": "6 Br at 2.66 Å [MgBr₆ octahedron]", "Br1": "2 Ag at 2.67 Å (180° apart) and 4 Cs (2 at 3.80 and 2 at 3.83 Å)", "Br2": "1 Mg at 2.66 Å, 1 Ag at 2.72 Å and 4 Cs (1 at 3.78 and 3 at 3.80 Å)"}, "lowest_mixture_of_other_formulas": [{"formula": "CsAgBr3", "space_group": "Pm-3m", "share_of_atoms": 0.667, "formation_energy_eV_per_atom": -1.103, "structure_is_from": "the Materials Project"}, {"formula": "CsMgBr3", "space_group": "P6_3/mmc", "share_of_atoms": 0.333, "formation_energy_eV_per_atom": -1.908, "structure_is_from": "the Materials Project"}], "energy_above_that_mixture_meV_per_atom": 39}, "structure": {"cell": {"a": 7.591, "c": 9.321}, "sites": [["Cs", "1a", 0, 0, 0], ["Cs", "2d", "1/3", "2/3", 0.3367], ["Ag", "2d", "1/3", "2/3", 0.8355], ["Mg", "1b", 0, 0, 0.5], ["Br", "3e", 0.5, 0, 0], ["Br", "6i", 0.1647, 0.8353, 0.6656]], "relaxed_in": "r²SCAN+rVV10", "before_relaxation": {"source": "a calculated one from the Alexandria database", "space_group": "P-3m1", "cell": {"a": 7.751, "c": 9.513}, "sites": [["Cs", "1a", 0, 0, 0], ["Cs", "2d", "1/3", "2/3", 0.3384], ["Ag", "2d", "1/3", "2/3", 0.835], ["Mg", "1b", 0, 0, 0.5], ["Br", "3e", 0.5, 0, 0], ["Br", "6i", 0.1642, 0.8358, 0.6654]]}}, "notes_on_the_results": {"notes": ["Through its 6 Br, Ag shares corners with 3 Ag (Ag–Br–Ag 180°) and 3 Mg. Through its 6 Br, Mg shares corners with 6 Ag. That count leaves out Cs.", "No lower state came from starting with parallel or opposed spins.", "Its Fermi level lies about 0.3 eV below a gap of about 2.5 eV, with 2 holes between them for every 15 atoms.", "By the formula's charges, there are holes on its Ag or its anions, which r²SCAN+rVV10 may spread too far. So the real crystal may have moments or a gap, as most other salts with such holes do in our calculations."], "on_the_method": {"known_error": "On compounds with a large volume per atom in our tests, it missed measured formation enthalpies by 0.06 eV per atom and volumes by 1.7% on average. Its competing phases and elements may have used any of our builds. Put on one zero, their energies agreed within 0.13 meV per atom in nine of ten, but about one magnetic run in fifty ended in another state."}}, "run_times": {"relaxation_and_ground_state": ["The learned potential PET-MAD, first guess at the structure, which DFT may not use (15 atoms): 11 s on 4 vCPUs (AMD EPYC).", "r²SCAN+rVV10 single point, 2 runs (15 atoms): 16 s (4×4×4 k-mesh, light settings) and 27 s (18 k-points, spin-polarised) on 4 vCPUs (Intel Xeon).", "r²SCAN+rVV10 single point, 10 runs: from 8 s (15 atoms, 4×4×4 k-mesh, spin-polarised, light settings) to 22 s (30 atoms, 32 k-points, spin-polarised, light settings) on 16 vCPUs (Intel Xeon), summing to 2.3 min.", "r²SCAN+rVV10 relaxation (15 atoms, 100 k-points, 5 steps): 17 s on 16 vCPUs (Intel Xeon).", "r²SCAN+rVV10 single point with band energies (15 atoms, 135 k-points, bands at 84 k-points): 17 s on 16 vCPUs (Intel Xeon).", "Together these used 49 vCPU-minutes."]}}